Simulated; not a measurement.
{"title": "the dangling bond of (*Si)₂(*SiH)Si• taking F from CF₄, on Si(100)-(2×1), with one H on each dimer atom", "sort": "a dangling bond's halogenation", "process": "chemical etching, by neutral molecules or atoms in a vacuum, with no ions, light or solvent", "equation": "(*Si)₂(*SiH)Si• + CF₄(g) → (*Si)₂(*SiH)SiF + CF₃(g)", "notation": "A star marks an atom that is bound to the rest of the solid, a dot a dangling bond, and (g) one molecule or atom in the gas.", "surface": "Si(100)-(2×1), with one H on each dimer atom. On the reacting Si atom, H was taken off, which leaves a dangling bond.", "molecules": ["CF₄, carbon tetrafluoride"], "series": [{"series": "A dangling bond takes a halogen from a molecule (the surface: Si(100)-(2×1), with one H on each dimer atom; the site: 1; the atom's end groups: none; the atom's bonds to the solid: 3)", "what_changes": "the etchant", "here": "CF₄"}, {"series": "A dangling bond takes a halogen from a molecule (the etchant: CF₄; the atom's end groups: none; the atom's bonds to the solid: 3)", "what_changes": "the surface and its site", "here": "Si(100)-(2×1), with one H on each dimer atom; site 1; (*Si)₂(*SiH)Si"}], "method": {"slab": "The slab was cut from the bulk crystal, with 7 atomic layers and an H-capped back. The lowest 2 layers and their H are held. For this record DFT relaxed all but the 32 held atoms of the slab's 79 (Si₅₆H₂₃), in a periodic cell of 10.87 by 10.87 Å at 90° (1.18 nm²) that is 27.5 Å high. The cell's sides and the held atoms' places were set beforehand, with our DFT code, another plane-wave PAW code.", "dft": "Plane-wave PAW DFT in VASP 6.6.1, with a cutoff of 500 eV, a 2×2 mesh of k-points shifted from Γ by 0.5 and 0.5 of a step, Gaussian smearing of 0.01 eV and a dipole correction. Each gas is one molecule in a box, at the same cutoff. The PAW datasets are VASP's C_GW_new, F_GW_new, H_GW and Si, whose projectors are applied in real space on slabs. Structures were converged on r²SCAN+rVV10's own forces, to 0.03 eV/Å unless a doubt says otherwise, by our optimiser, in which a learned potential only chooses the next point. Each energy is then a single point from a fresh start, with its total moment held at a whole number. Where a closed shell on a slab had orbitals that polarise easily, or a narrow gap, a start with opposed moments was tried too, and a triplet if that won, if the gap was narrow or, in r²SCAN+rVV10, if one atom had filled and empty levels close together. A molecule with a small gap was tried at other total moments. Other methods began from r²SCAN+rVV10's moments, and on a slab kept an open shell's total. The lowest state is given, and that search can miss a lower one. The values in HSE06-D3(BJ), rev-vdW-DF2 and RPBE are such single points on r²SCAN+rVV10's structures, and not those methods' own minima or saddles. RPBE has no dispersion term, so can put a state that dispersion binds, as it does a large adsorbed molecule, far too high. Short launches in RPBE start each run, seed its spins, and print the charges of r²SCAN+rVV10's orbitals, which they then hold still. Their energies and forces, of which VASP can warn, aren't used. HSE06's exact exchange is on VASP's coarser grid (PRECFOCK = Fast), which by an estimate puts about 1% of such cases off by 0.02 to 0.05 eV, or over 10% of a small value.", "search": "Paths were searched with the potential PET-MAD (PET-MAD-S 1.6, learned from r²SCAN without spin), with D3(BJ) added. From 1 choice of reacting atoms it relaxed 112 poses with the bonds half made, tried to climb from 16 of them to saddles, and drove the bonds from 26 other starts, and found 3 paths, repeats included. 3 of the lowest paths were then tried in DFT. The record gives one that runs downhill from the gas if there is one, and otherwise the lowest, preferring those without side reactions. Each saddle has a negative curvature in DFT, and was followed down on both sides. A lower path, or another reaction altogether, may exist. Any barrier between the gas and the path's start wasn't searched for in DFT. Beside those counts, a second search from 38 new starts, with another learned potential, offered DFT two further paths. The lowest product was also sought by a second search, from new starts.", "clusters": "A value “on a cluster” is the slab's in HSE06-D3(BJ), plus the named method's less HSE06-D3(BJ)'s on CH9F4Si4, which is cut from each structure around the reacting atoms, with H on its 8 cut bonds. A gas is its own cluster. Those runs are PySCF's, all-electron and scalar-relativistic (X2C), with density fitting and no counterpoise correction. The functionals are in x2c-TZVPPall with added diffuse functions, and the VV10 and rVV10 terms are evaluated on densities that were converged without them. CCSD(T) is on restricted Hartree–Fock orbitals in x2c-TZVPPall, with a frozen core, and without the empty natural orbitals that MP2 and HSE06 hardly fill. MP2 adds those orbitals and the step to x2c-QZVPPall with diffuse functions, without extrapolating. Whatever the cluster leaves out, such as most of a molecule's binding by dispersion, stays the hybrid's. As a test of the cut, the change from r²SCAN+rVV10 to HSE06-D3(BJ) in the barrier differs by 0.05 eV between cluster and slab, or 4% of that value. In six steps of deposition, ωB97M-V's values on a cluster lay a mean 0.07 eV (6%) from its values on the whole slab in our DFT code, mostly binding more, and 0.19 eV (25%) for one adsorption.", "zero_point_terms": "They are harmonic, from the vibrations of 10 atoms at and around the reacting bonds, with all the others held. DFT's are from central differences of 0.03 Å, which soften the turning of an X–H, so that a free H₂'s or HF's reads up to about 200i cm⁻¹. "}, "known_errors": ["For five abstractions of H from silanes and germane by H or Br atoms in the gas, whose measured activation energies are 0.03 to 0.22 eV, r²SCAN+rVV10 and HSE06-D3(BJ) gave no barrier, and CCSD(T) on r²SCAN+rVV10's paths was 67% too low, so all missed our mark. These checks, and any counts of repeated searches, are from calculations in our DFT code, another code. The quickest 26 of 28 steps that were searched afresh in both codes had the same sort of outcome, though in one a search found only a part of the path. Their r²SCAN+rVV10 barriers and other energies differed by a mean 0.018 eV (under 2%), and by at most 0.05 eV but for two reaction energies (0.13 and 0.28 eV), whose searches probably found different products. The other 2 weren't compared.", "In a random 44 steps with a whole barrier, a harder search from another seed moved that by a mean 0.04 eV (3%), and lowered no highest saddle by over 0.05 eV, but in two it found only a barrier 0.3 or 0.5 eV (5 or 48%) higher. Of eight with a partial or stray path, it lowered one by 1.05 eV (75% of those barriers' mean). Of 11 with no barrier, it gave a saddle in one. ", "Energies are electronic ones, extrapolated to no smearing, with no zero-point, thermal or entropy terms and no spin–orbit coupling. They hold for this slab and coverage, and the slab's size wasn't varied for this case."], "doubts": ["Semilocal DFT spreads an unpaired electron too widely, which usually lowers a radical's barriers, and can remove them.", "This is the flat monohydride, whereas a wafer that was last cleaned in HF is rougher and richer in H."], "reacting_bonds": {"mechanism_searched": "The reacting Si atom takes F from the molecule, whose rest leaves as a radical.", "site_and_mechanism": "directly", "bonds_to_form": ["Si49–F81"], "bonds_to_break": ["F81–C80"]}, "outcome": "One saddle was found on the path.", "values": [{"quantity": "barrier", "definition": "The energy of the saddle less that of the adsorbed complex. The path itself starts 0.07 eV above the latter, and no barrier between those two was calculated.", "eV": {"r²SCAN+rVV10": 1.31, "CCSD(T) on a cluster": null, "HSE06-D3(BJ)": 1.57, "rev-vdW-DF2": 1.07, "RPBE": 1.06, "ωB97M-V on a cluster": 1.66}, "agreement": "The slab's 3 methods with dispersion span 0.50 eV, or 38% of r²SCAN+rVV10's value.", "zero_point_term_to_add_eV": {"r²SCAN+rVV10": -0.07}}, {"quantity": "saddle's energy from the gas", "definition": "The energy of the saddle less that of the reactants apart. It's negative where the saddle lies below the gas's level.", "eV": {"r²SCAN+rVV10": 1.13, "CCSD(T) on a cluster": null, "HSE06-D3(BJ)": 1.43, "rev-vdW-DF2": 0.91, "RPBE": 1.18, "ωB97M-V on a cluster": 1.52}, "agreement": "The slab's 3 methods with dispersion agree on the sign, and span 0.52 eV, or 46% of r²SCAN+rVV10's value. RPBE, without dispersion, has the same sign as r²SCAN+rVV10.", "zero_point_term_to_add_eV": {"r²SCAN+rVV10": -0.06}}, {"quantity": "reverse barrier", "definition": "The energy of the saddle less that of the path's end.", "eV": {"r²SCAN+rVV10": 1.57, "CCSD(T) on a cluster": null, "HSE06-D3(BJ)": 1.71, "rev-vdW-DF2": 1.29, "RPBE": 1.43, "ωB97M-V on a cluster": 1.86}, "agreement": "The slab's 3 methods with dispersion span 0.42 eV, or 27% of r²SCAN+rVV10's value.", "zero_point_term_to_add_eV": {"r²SCAN+rVV10": 0.0}}, {"quantity": "largest rise", "definition": "Each method's own largest rise from one state to a later one, between the reactants and the products, among the states that it calculated. In r²SCAN+rVV10 it's from the adsorbed complex to the saddle.", "eV": {"r²SCAN+rVV10": 1.31, "CCSD(T) on a cluster": null, "HSE06-D3(BJ)": 1.57, "rev-vdW-DF2": 1.07, "RPBE": 1.18, "ωB97M-V on a cluster": 1.66}, "agreement": "The slab's 3 methods with dispersion span 0.50 eV, or 38% of r²SCAN+rVV10's value.", "zero_point_term_to_add_eV": {"r²SCAN+rVV10": -0.07}}, {"quantity": "adsorption energy", "definition": "The energy of the adsorbed complex less that of the reactants apart. It's negative where the gas binds, before it reacts. Only places near the reacting sites were searched.", "eV": {"r²SCAN+rVV10": -0.18, "CCSD(T) on a cluster": -0.14, "HSE06-D3(BJ)": -0.15, "rev-vdW-DF2": -0.17, "RPBE": 0.12, "ωB97M-V on a cluster": -0.14}, "agreement": "The slab's 3 methods with dispersion agree on the sign, and span 0.03 eV, or 17% of r²SCAN+rVV10's value. RPBE, without dispersion, has the opposite sign to r²SCAN+rVV10.", "zero_point_term_to_add_eV": {"r²SCAN+rVV10": 0.01}}, {"quantity": "reaction energy", "definition": "The energy of the products apart less that of the reactants apart. It's negative where the step releases energy. The surface after was relaxed from this path's end, and may not be in its lowest form.", "eV": {"r²SCAN+rVV10": -0.3, "CCSD(T) on a cluster": -0.23, "HSE06-D3(BJ)": -0.15, "rev-vdW-DF2": -0.25, "RPBE": -0.31, "ωB97M-V on a cluster": -0.22}, "agreement": "The slab's 3 methods with dispersion agree on the sign, and span 0.15 eV, or 50% of r²SCAN+rVV10's value. RPBE, without dispersion, has the same sign as r²SCAN+rVV10.", "zero_point_term_to_add_eV": {"r²SCAN+rVV10": -0.06}}, {"quantity": "reaction energy before anything leaves", "definition": "The energy of the path's end less that of the reactants apart.", "eV": {"r²SCAN+rVV10": -0.44, "CCSD(T) on a cluster": -0.35, "HSE06-D3(BJ)": -0.28, "rev-vdW-DF2": -0.38, "RPBE": -0.25, "ωB97M-V on a cluster": -0.34}, "agreement": "The slab's 3 methods with dispersion agree on the sign, and span 0.16 eV, or 36% of r²SCAN+rVV10's value. RPBE, without dispersion, has the same sign as r²SCAN+rVV10.", "zero_point_term_to_add_eV": {"r²SCAN+rVV10": -0.06}}, {"quantity": "desorption energy of what leaves", "definition": "The energy of the products apart less that of the path's end. It includes the surface's relaxation afterwards, and no barrier to it was searched for.", "eV": {"r²SCAN+rVV10": 0.14, "CCSD(T) on a cluster": 0.13, "HSE06-D3(BJ)": 0.13, "rev-vdW-DF2": 0.13, "RPBE": -0.06, "ωB97M-V on a cluster": 0.13}, "agreement": "The slab's 3 methods with dispersion agree on the sign, and span 0.01 eV, or 7% of r²SCAN+rVV10's value. RPBE, without dispersion, has the opposite sign to r²SCAN+rVV10.", "zero_point_term_to_add_eV": {"r²SCAN+rVV10": 0.0}}], "rate_constants": {"about": "log₁₀ of rates in s⁻¹ over one saddle at one site, by harmonic transition-state theory. Each takes its method's energies, and r²SCAN+rVV10's quantum vibrations of the atoms that the zero-point terms cover, with those under 50 cm⁻¹ raised to that. The spread is that of the methods with dispersion. It isn't the whole error, since tunnelling, other paths, anharmonic motion and the other atoms' entropy are left out. None is given where a barrier is too low for the theory, or from a molecule that the method binds by under 3kT. They haven't been checked against measurements, and aren't rates of growth or etching.", "tables": [{"of": "From the gas over the saddle. It's for a free site and an ideal gas at 1 Torr, and holds while adsorbed molecules mostly desorb again. None is given where they would mostly fill the site.", "rates": [{"celsius": 25, "log10_per_second": {"r²SCAN+rVV10": -16.0, "HSE06-D3(BJ)": -21.0, "rev-vdW-DF2": -12.2, "RPBE": -16.8, "ωB97M-V on a cluster": -22.5}, "spread_in_decades": 10.3}, {"celsius": 250, "log10_per_second": {"r²SCAN+rVV10": -7.6, "HSE06-D3(BJ)": -10.4, "rev-vdW-DF2": -5.4, "RPBE": -8.1, "ωB97M-V on a cluster": -11.3}, "spread_in_decades": 5.9}, {"celsius": 600, "log10_per_second": {"r²SCAN+rVV10": -2.9, "HSE06-D3(BJ)": -4.6, "rev-vdW-DF2": -1.6, "RPBE": -3.2, "ωB97M-V on a cluster": -5.1}, "spread_in_decades": 3.5}]}, {"of": "From the adsorbed complex over the saddle. The molecule can desorb instead, so this doesn't rank gases by how readily they react.", "rates": [{"celsius": 25, "log10_per_second": {"r²SCAN+rVV10": -8.6, "HSE06-D3(BJ)": -13.1, "rev-vdW-DF2": -4.6, "RPBE": null, "ωB97M-V on a cluster": -14.5}, "spread_in_decades": 9.9}, {"celsius": 250, "log10_per_second": {"r²SCAN+rVV10": 0.6, "HSE06-D3(BJ)": -1.9, "rev-vdW-DF2": 2.9, "RPBE": null, "ωB97M-V on a cluster": -2.7}, "spread_in_decades": 5.6}]}, {"of": "Backwards from the path's end over the saddle. The molecule can desorb instead, so this doesn't rank gases by how readily they react.", "rates": [{"celsius": 25, "log10_per_second": {"r²SCAN+rVV10": -14.5, "HSE06-D3(BJ)": -16.9, "rev-vdW-DF2": -9.8, "RPBE": null, "ωB97M-V on a cluster": -19.5}, "spread_in_decades": 9.7}, {"celsius": 250, "log10_per_second": {"r²SCAN+rVV10": -3.2, "HSE06-D3(BJ)": null, "rev-vdW-DF2": null, "RPBE": null, "ωB97M-V on a cluster": null}}]}]}, "notes": ["A separate search over sites and conformers found no product of this equation alone that lies more than 0.05 eV below this path's.", "CCSD(T) on a cluster gave no energy for the saddle. Its T₁ diagnostic of 0.038 is too large for one reference to be trusted."], "states": {"about": "All of these are r²SCAN+rVV10's, unless a key names another method. An atom's number is its place in the cell, and a bonded neighbour is any atom within about 1.3 times the sum of the covalent radii, which at a saddle can be a mere contact. Energies count from the surface before the step, with any arriving gas far away. An imaginary wavenumber is from DFT's curvature along a direction that the optimiser's model gave, so its size is roughly a lower limit. Stiff vibrations are the harmonic ones above 1300 cm⁻¹, of the atoms around the reacting bonds alone. An atom's moment is that within its Voronoi cell. A slab's gap and edges are those of the whole thin slab at its k-points, surface states and underside included, so they aren't the material's own. Those points omit Γ, so they can overstate even the slab's gap, and serve only to compare states. Where a molecule has no bound empty level, its LUMO is a state of its box. The dipole is the whole cell's, and is positive where its positive end is on top. Bader's charges are left out where their basins were doubtful, and on a slab with covalent bonds between like atoms, where their signs can mislead. Hirshfeld's are on another scale, and are usually several times smaller. ", "in_order": [{"state": "the surface before the step", "is": "a minimum", "stiff_vibrations_per_cm": [2159], "bonded_neighbours_Å": {"Si49": "Si48 2.34, Si41 2.34, Si52 2.40"}, "hirshfeld_charges_e": {"Si49": 0.01}, "moments_muB": {"cell": 1.0, "Si49": 0.67}, "gap_eV": {"r²SCAN+rVV10": 1.12, "HSE06-D3(BJ)": 1.47}, "band_edges_from_the_vacuum_eV": {"r²SCAN+rVV10": {"highest_filled": -5.1, "lowest_empty": -3.97}, "HSE06-D3(BJ)": {"highest_filled": -5.29, "lowest_empty": -3.82}}, "dipole_e_Å": 0.03}, {"state": "the arriving gas", "is": "a molecule of CF₄", "lengths_Å": {"F81–C80": 1.32}, "bonded_neighbours_Å": {"C80": "F83 1.32, F84 1.32, F81 1.32, F82 1.32", "F81": "C80 1.32"}, "hirshfeld_charges_e": {"C80": 0.36, "F81": -0.09}, "homo_lumo_gap_eV": {"r²SCAN+rVV10": 10.78, "HSE06-D3(BJ)": 11.86}}, {"state": "the adsorbed complex", "is": "a minimum off the path, the lowest that was found with the gas whole, which may lie at another site", "energy_eV": -0.18, "lengths_Å": {"F81–C80": 1.32, "F84–Si41": 3.64, "F83–Si49": 3.71}, "stiff_vibrations_per_cm": [2159], "bonded_neighbours_Å": {"Si41": "Si49 2.34, Si37 2.35, Si50 2.36, Si34 2.38", "Si49": "Si48 2.34, Si41 2.34, Si52 2.39", "C80": "F82 1.32, F81 1.32, F83 1.32, F84 1.33", "F81": "C80 1.32", "F83": "C80 1.32", "F84": "C80 1.33"}, "hirshfeld_charges_e": {"Si41": -0.01, "Si49": 0.01, "C80": 0.36, "F81": -0.08, "F83": -0.08, "F84": -0.07}, "moments_muB": {"cell": 1.0, "Si49": 0.63}, "gap_eV": {"r²SCAN+rVV10": 1.12, "HSE06-D3(BJ)": 1.47}, "dipole_e_Å": 0.05}, {"state": "the path's start", "is": "a minimum", "energy_eV": -0.11, "lengths_Å": {"Si49–F81": 3.86, "F81–C80": 1.33}}, {"state": "the saddle", "is": "a saddle", "energy_eV": 1.13, "lengths_Å": {"Si49–F81": 2.03, "F81–C80": 1.7}, "angles_deg": {"C80–F81–Si49": 170}, "imaginary_wavenumber_per_cm": 682, "stiff_vibrations_per_cm": [2153], "bonded_neighbours_Å": {"Si49": "F81 2.03, Si48 2.33, Si41 2.33, Si52 2.39", "C80": "F82 1.31, F83 1.31, F84 1.31, F81 1.70", "F81": "C80 1.70, Si49 2.03"}, "hirshfeld_charges_e": {"Si49": 0.08, "C80": 0.33, "F81": -0.17}, "moments_muB": {"cell": 1.0, "Si49": 0.33, "C80": 0.29}, "gap_eV": {"r²SCAN+rVV10": 0.74, "HSE06-D3(BJ)": 1.01}, "dipole_e_Å": 0.18}, {"state": "the path's end", "is": "a minimum", "energy_eV": -0.44, "lengths_Å": {"Si49–F81": 1.62, "F81–C80": 2.94}, "stiff_vibrations_per_cm": [2160], "bonded_neighbours_Å": {"Si49": "F81 1.62, Si48 2.35, Si41 2.36, Si52 2.41", "C80": "F83 1.32, F82 1.32, F84 1.33", "F81": "Si49 1.62"}, "hirshfeld_charges_e": {"Si49": 0.18, "C80": 0.26, "F81": -0.2}, "moments_muB": {"cell": 1.0, "C80": 0.72}, "gap_eV": {"r²SCAN+rVV10": 1.65, "HSE06-D3(BJ)": 2.08}, "dipole_e_Å": -0.13}, {"state": "the surface after the step", "is": "a minimum", "lengths_Å": {"Si49–F81": 1.62}, "stiff_vibrations_per_cm": [2160], "bonded_neighbours_Å": {"Si49": "F81 1.62, Si41 2.35, Si48 2.35, Si52 2.41", "F81": "Si49 1.62"}, "hirshfeld_charges_e": {"Si49": 0.18, "F81": -0.2}, "gap_eV": {"r²SCAN+rVV10": 1.65, "HSE06-D3(BJ)": 2.09}, "band_edges_from_the_vacuum_eV": {"r²SCAN+rVV10": {"highest_filled": -5.44, "lowest_empty": -3.79}, "HSE06-D3(BJ)": {"highest_filled": -5.7, "lowest_empty": -3.61}}, "dipole_e_Å": -0.09}, {"state": "the leaving gas", "is": "a molecule of CF₃", "bonded_neighbours_Å": {"C80": "F84 1.32, F82 1.32, F83 1.32"}, "hirshfeld_charges_e": {"C80": 0.25}, "moments_muB": {"molecule": 1.0, "C80": 0.74}, "homo_lumo_gap_eV": {"r²SCAN+rVV10": 3.85, "HSE06-D3(BJ)": 4.78}}]}, "structures": {"about": "Positions in Å of the reacting groups and the atoms that hold them, with the vacuum along +z. The minima and saddles are r²SCAN+rVV10's. The slab is periodic in its plane, so two bonded atoms may be printed a cell apart.", "the path's start": "Si41 4.15 6.73 13.73; Si48 1.42 4.00 13.72; Si49 3.24 4.91 14.88; Si52 4.94 3.21 14.93; C80 1.62 7.95 18.75; F81 2.10 7.19 17.77; F82 0.35 7.66 18.95; F83 2.31 7.71 19.86; F84 1.74 9.22 18.43", "the saddle": "Si41 4.15 6.73 13.71; Si48 1.42 4.00 13.71; Si49 3.24 4.92 14.86; Si52 4.93 3.23 14.93; C80 2.11 6.50 18.03; F81 2.63 5.63 16.66; F82 0.83 6.27 18.16; F83 2.80 6.04 19.05; F84 2.37 7.76 17.79", "the path's end": "Si41 4.15 6.72 13.73; Si48 1.42 3.99 13.71; Si49 3.24 4.90 14.90; Si52 4.95 3.20 14.93; C80 2.39 7.64 18.10; F81 2.82 5.27 16.43; F82 1.20 7.41 18.64; F83 3.36 7.16 18.86; F84 2.56 8.94 17.88"}, "run_times": ["search for the step's paths with the learned potential PET-MAD and D3(BJ) (84 atoms): 1,188 s on 16 vCPUs (AMD EPYC).", "starts for a second search with the learned potential PET-MAD and D3(BJ) (84 atoms): 285 s on 8 vCPUs (AMD EPYC).", "searches for saddles and their ends with a learned potential, and not DFT (84 atoms): 34 s on one shared H100.", "single points on a second search's paths with the learned potential PET-MAD and D3(BJ) (84 atoms): 138 s on 4 vCPUs (AMD EPYC).", "search for the lowest product with the learned potential PET-MAD and D3(BJ) (84 atoms): 154 s on 16 vCPUs (AMD EPYC).", "first guesses at the step's saddles with the learned potential PET-MAD and D3(BJ) (84 atoms): 303 s on 16 vCPUs (AMD EPYC).", "relaxations with a learned potential, and not DFT (80 atoms): 11 s on one shared H100.", "checks of the proposed structures with the learned potential PET-MAD and D3(BJ) (84 atoms): 36 s on 8 vCPUs (AMD EPYC).", "single points of a molecule or a capped cluster in HSE06-D3(BJ), ωB97M-V, r²SCAN+rVV10, in a triple-zeta basis, in PySCF, 7 runs (4 to 18 atoms): 41 to 534 s each on 8 vCPUs (AMD EPYC, Intel Xeon).", "CCSD(T) of a molecule or a capped cluster in a triple-zeta basis, with MP2 in a quadruple-zeta one, in PySCF (13 atoms): 189 s on 16 vCPUs (AMD EPYC).", "CCSD(T) of a molecule or a capped cluster in a triple-zeta basis, with MP2 in a quadruple-zeta one, in PySCF, 3 runs (4 to 14 atoms): 42 to 135 s each on 8 vCPUs (AMD EPYC, Intel Xeon).", "CCSD(T) of a molecule or a capped cluster in a triple-zeta basis, with MP2 in a quadruple-zeta one, in PySCF, 3 runs (18 atoms): 2,436 to 3,860 s each on 32 vCPUs (AMD EPYC)."]}